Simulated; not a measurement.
{"formula": "TiCrNi6", "space_group": "P-6m2", "property": "relaxed structure and formation energy", "method": {"name": "r²SCAN", "program": "dft", "known_error": "On magnetic metals in our tests, it missed measured formation enthalpies by 0.08 eV per atom and volumes by 2% on average. Its competing phases and elements may have used any of our builds. Put on one zero, their energies agreed within 0.13 meV per atom in nine of ten, but about one magnetic run in fifty ended in another state."}, "notes": ["A learned potential took the relaxation's first steps, and DFT finished it. No distortion of lower symmetry was looked for, except any that an order of spins or orbitals brings, so the crystal may be unstable against one.", "The hull is built from a list of measured and predicted phases of these elements, in the same method. Most of those were relaxed by a learned potential and then loosely by DFT, which in a few left the potential's cell as it was.", "In our tests the cohesive energies of 22 transition metals missed by 0.4 eV per atom on average, and a compound carries its elements' errors in proportion.", "The states at the Fermi level are averaged over about 0.1 eV.", "A label such as Ni1 counts that element's sites, in the structure's order.", "Our list of phases has no other structure of this formula, so none was compared.", "r²SCAN puts the magnetic metals Cr, Fe and Co too low in energy beside many of their compounds, so one that has been made can seem unstable, most of all where that element is among its competing phases. In our tests, the formation energies of CoSb, Co₂P, Zr₂Co, HfCo₂, FeGe, FeSi and Cr₃Si lay about 0.1 to 0.2 eV per atom above measured ones, but those of Pt's alloys with Cr or Fe (CrPt₃, FePt, FePt₃ and Fe₃Pt) lay about as far below.", "r²SCAN can give a metal moments that are too large, or that the real one lacks, and can choose the wrong order."], "values": {"formation_energy_eV_per_atom": -0.199, "energy_above_hull_meV_per_atom": 34, "cohesive_energy_eV_per_atom": 4.71, "band_gap_eV": 0.0, "states_at_fermi_level_per_eV_per_atom": 0.94, "unenhanced_sommerfeld_coefficient_mJ_per_K2_per_mol_of_atoms": 2.22, "density_g_per_cm3": 8.39, "volume_Å3_per_atom": 11.18, "magnetic_order": "antiferromagnetic", "kind_of_order_is_decided_in_this_method": true, "net_moment_μB_per_formula_unit": 0.0, "dimensions_of_bonding": 3, "is_polar": false, "nearest_neighbours_Å": {"Ni–Ni": 2.44, "Cr–Ni": 2.51, "Ti–Ni": 2.51}, "neighbours": {"Ti": "12 Ni (6 at 2.51 and 6 at 2.53 Å) [anticuboctahedron]", "Cr": "12 Ni at 2.51 Å [anticuboctahedron]", "Ni1": "8 Ni (4 at 2.49, 2 at 2.50 and 2 at 2.52 Å), 2 Cr at 2.51 Å and 2 Ti at 2.51 Å [anticuboctahedron]", "Ni2": "8 Ni (2 at 2.44, 4 at 2.49 and 2 at 2.58 Å), 2 Cr at 2.51 Å and 2 Ti at 2.53 Å [anticuboctahedron]"}, "shortest_distances_of_other_pairs_Å": {"Ti–Cr": 3.55}, "lowest_mixture_of_other_formulas": [{"formula": "TiNi3", "space_group": "P6_3/mmc", "share_of_atoms": 0.5, "formation_energy_eV_per_atom": -0.465, "structure_is_from": "the Materials Project"}, {"formula": "Ni", "share_of_atoms": 0.375}, {"formula": "Cr", "share_of_atoms": 0.125}], "energy_above_that_mixture_meV_per_atom": 34}, "structure": {"cell": {"a": 5.024, "c": 4.091}, "sites": [["Ti", "1a", 0, 0, 0], ["Cr", "1d", "1/3", "2/3", 0.5], ["Ni", "3j", 0.5008, 0.4992, 0], ["Ni", "3k", 0.8287, 0.1713, 0.5]], "relaxed_in": "r²SCAN", "before_relaxation": {"source": "a calculated one, made by putting other elements into a structure from the Materials Project or the Crystallography Open Database and relaxing it with the learned potential PET-OMat", "space_group": "P-6m2", "cell": {"a": 5.033, "c": 4.123}, "sites": [["Ti", "1a", 0, 0, 0], ["Cr", "1d", "1/3", "2/3", 0.5], ["Ni", "3j", 0.4993, 0.5007, 0], ["Ni", "3k", 0.8292, 0.1708, 0.5]]}}, "notes_on_the_results": {"notes": ["The formation energy is relative to ω-Ti (lower in r²SCAN than its usual form), antiferromagnetic bcc Cr and ferromagnetic fcc Ni."]}, "run_times": {"relaxation_and_ground_state": ["The learned potential PET-OMat, first guess at the structure, which DFT may not use (8 atoms): 13 s on 4 vCPUs (Intel Xeon).", "r²SCAN single point, 10 runs: from 8 s (8 atoms, 441 k-points, light settings) to 50 s (8 atoms, 12×12×12 k-mesh, spin-polarised) on 4 vCPUs (AMD EPYC), summing to 3.8 min.", "r²SCAN single point, 6 runs (spin-polarised): from 18 s (16 atoms, 240 k-points, light settings) to 2.6 min (32 atoms, 432 k-points) on 16 vCPUs (AMD EPYC), summing to 5.5 min.", "r²SCAN relaxation, 4 runs (spin-polarised): from 12 s (8 atoms, 576 k-points, 5 steps) to 2.1 min (32 atoms, 120 k-points, 5 steps) on 16 vCPUs (AMD EPYC), summing to 3.1 min.", "r²SCAN single point with band energies (16 atoms, 864 k-points, bands at 125 k-points, spin-polarised): 51 s on 16 vCPUs (AMD EPYC).", "Together these used 2.8 vCPU-hours."]}}